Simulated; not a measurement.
{"formula": "Sc3FeCo2", "space_group": "P4/mmm", "property": "magnetic moments under pressure", "method": {"name": "r²SCAN, from cells of slightly less and more volume with the shape and atoms relaxed, at 0 K", "program": "dft", "known_error": "In our tests of r²SCAN on three strongly magnetic metals, the net moment's fall with pressure was within 12% of the measured one in two of them, but three times too small in YFe₂, and in 29 crystals whose d ln m/d ln V was 1 or more, another meta-GGA found no magnetic order in half, and typically differed by a factor of two in the rest."}, "notes": ["The remaining notes are on the crystal's structure and ground state.", "r²SCAN puts the magnetic metals Cr, Fe and Co too low in energy beside many of their compounds, so one that has been made can seem unstable, most of all where that element is among its competing phases.", "r²SCAN can give a metal moments that are too large, or that the real one lacks, and can choose the wrong order."], "caution": "Some of these results are doubtful; see the notes after them.", "values": {"log_moment_slope_with_log_volume": 1.48, "hydrostatic_bulk_modulus_GPa": 86.9}, "structure": {"cell": {"a": 3.134, "c": 9.849}, "sites": [["Sc", "1a", 0, 0, 0], ["Sc", "2g", 0, 0, 0.3175], ["Fe", "1d", 0.5, 0.5, 0.5], ["Co", "2h", 0.5, 0.5, 0.1615]], "relaxed_in": "r²SCAN", "starting_structure": "a calculated one from the Alexandria database"}, "ground_state": {"method": "r²SCAN", "program": "dft", "energy_above_hull_meV_per_atom": 82, "magnetic_order": "ferromagnetic"}, "notes_on_the_results": {"notes": ["With 2% less and more volume (steps of 0.02 in ln V), and the shape and atoms relaxed, in the same magnetic order, the pressure changes by +1.81 and −1.67 GPa, which is a bulk modulus of 86.9 GPa. Each 1% of volume changes a by 0.33% and c by 0.34%.", "The integral of the spin density's size, which is 1.33 μB per atom, changes by −3.01% when squeezed and by +2.90% when stretched, so d ln m/d ln V is 1.48. The net moment changes by −0.044 and +0.046 μB per formula unit.", "Its elastic constants didn't settle whether the structure is mechanically stable, and these results are for it with its symmetry kept."]}, "run_times": {"this_property": ["r²SCAN relaxation in a fixed cell, 5 runs (6 atoms, 968 k-points, spin-polarised): from 9 s (1 step) to 21 s (3 steps) on 16 vCPUs, summing to 62 s."]}}